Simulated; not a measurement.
{"formula": "MnAuSb2", "space_group": "Pm", "property": "band gap", "method": {"name": "HSE06, without phonons or spin–orbit coupling", "program": "dft", "known_error": "In our tests HSE06 closed several narrow gaps, of up to 0.3 eV, and an optical one of 0.75 eV. A zero can also be false where the real crystal has a lower symmetry."}, "notes": ["The run keeps the crystal's symmetry, so it could miss a gap that needs orbitals or charges to order.", "The remaining notes are on the crystal's structure and ground state.", "r²SCAN can give a metal moments that are too large, or that the real one lacks, and can choose the wrong order."], "caution": "The crystal's structure or ground state is in some doubt; see the notes after the results.", "structure": {"cell": {"a": 4.132, "b": 3.915, "c": 5.598, "beta": 104.08}, "sites": [["Mn", "1a", 0, 0, 0], ["Au", "1b", 0.3232, 0.5, 0.3833], ["Sb", "1a", 0.8514, 0, 0.4739], ["Sb", "1b", 0.4659, 0.5, 0.9068]], "relaxed_in": "r²SCAN", "starting_structure": "a calculated one from the Alexandria database"}, "values": {"band_gap_eV": 0.0}, "ground_state": {"method": "r²SCAN", "program": "dft", "energy_above_hull_meV_per_atom": 117, "band_gap_eV": 0.0, "band_gap_with_spin_orbit_eV": 0.0, "magnetic_order": "ferromagnetic"}, "notes_on_the_results": {"notes": ["Neither spin has a gap at the Fermi level in HSE06.", "The remaining notes are on the crystal's structure and ground state.", "The crystal's relaxation moved far from the starting structure."]}, "run_times": {"this_property": ["HSE06 single point with band energies (4 atoms, 180 k-points, bands at 10 k-points, spin-polarised): 44 s on 16 vCPUs (AMD EPYC).", "HSE06 single point (4 atoms, 180 k-points, spin-polarised): 23 s on 16 vCPUs (AMD EPYC).", "Together these used 18 vCPU-minutes."]}}